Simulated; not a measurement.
{"formula": "V2O3F", "space_group": "Cmcm", "property": "relaxed structure and formation energy", "method": {"name": "r²SCAN+U (U = 1 eV on V)", "program": "dft", "known_error": "On oxides and halides with a U in our tests, it missed measured formation enthalpies by 0.03 eV per atom and volumes by 1% on average. Its competing phases and elements may have used any of our builds. Put on one zero, their energies agreed within 0.13 meV per atom in nine of ten, but about one magnetic run in fifty ended in another state."}, "notes": ["A learned potential took the relaxation's first steps, and DFT finished it. No distortion of lower symmetry was looked for, except any that an order of spins or orbitals brings, so the crystal may be unstable against one.", "The hull is built from a list of measured and predicted phases of these elements, in the same method. Most of those were relaxed by a learned potential and then loosely by DFT, which in a few left the potential's cell as it was.", "The energies of the metals with a U, and of O₂, F₂ and Cl₂, each have a shift that is fitted to measured formation enthalpies.", "In our tests on fluorides of Cr and Co, the method favoured the metal's higher valence by about 0.2 eV per metal atom, which bears on the energy above the hull.", "A label such as V1 counts that element's sites, in the structure's order.", "The formation energy is relative to V's fitted energy, O₂'s fitted energy and F₂'s fitted energy.", "In our tests on oxides, the gap in r²SCAN with a U missed measured ones by 0.5 eV on average, and was about as often too wide as too narrow.", "r²SCAN+U can choose the wrong magnetic order, or give one to a crystal that really has none."], "caution": "Some of these results are doubtful; see the notes after them.", "values": {"formation_energy_eV_per_atom": -2.666, "energy_above_hull_meV_per_atom": 3, "band_gap_eV": 0.57, "gap_is_direct": false, "least_direct_gap_eV": 0.71, "density_g_per_cm3": 4.43, "volume_Å3_per_atom": 10.56, "magnetic_order": "ferromagnetic", "kind_of_order_is_decided_in_this_method": true, "net_moment_μB_per_formula_unit": 3.0, "dimensions_of_bonding": 3, "is_polar": false, "nearest_neighbours_Å": {"V–O": 1.74, "V–F": 1.99}, "neighbours": {"V1 and V2": "4 O at 1.92 to 2.00 Å and 2 F at 1.99 to 2.03 Å [VO₄F₂ octahedron, angles 84 to 97°]", "V3": "5 O (1 at 1.74 and 4 at 1.95 Å) and 1 F at 2.37 Å [VO₅F octahedron, uneven bonds, angles 77 to 100°]", "O1 and O3": "3 V at 1.92 to 1.95 Å", "O2": "3 V (1 at 1.74, 1 at 1.97 and 1 at 2.00 Å)", "F": "3 V (1 at 1.99, 1 at 2.03 and 1 at 2.37 Å, the nearest two 95° apart)"}, "shortest_distances_of_other_pairs_Å": {"V–V": 2.97}, "lowest_mixture_of_other_formulas": [{"formula": "V3O5F", "space_group": "Pmn2_1", "share_of_atoms": 0.75, "formation_energy_eV_per_atom": -2.609, "structure_is_from": "the Materials Project"}, {"formula": "VOF", "space_group": "Pmn2_1", "share_of_atoms": 0.25, "formation_energy_eV_per_atom": -2.847, "structure_is_from": "our own calculations"}], "energy_above_that_mixture_meV_per_atom": 3}, "measured": ["Measured on V2O3F (rutile, P42/mnm): density 4.57 g/cm³ (X-ray density, X-ray cell)."], "structure": {"cell": {"a": 6.283, "b": 6.788, "c": 11.882}, "sites": [["V", "4a", 0, 0, 0], ["V", "4c", 0, 0.0049, 0.25], ["V", "8f", 0, 0.4526, 0.1249], ["O", "8e", 0.3062, 0, 0], ["O", "8f", 0, 0.196, 0.1257], ["O", "8g", 0.1939, 0.4972, 0.25], ["F", "8f", 0, 0.1978, 0.624]], "relaxed_in": "r²SCAN+U (U = 1 eV on V)", "before_relaxation": {"source": "a calculated one from the Materials Project", "space_group": "Cmcm", "cell": {"a": 6.334, "b": 6.664, "c": 11.754}, "sites": [["V", "4a", 0, 0, 0], ["V", "4c", 0, 0.0202, 0.25], ["V", "8f", 0, 0.4731, 0.126], ["O", "8e", 0.2999, 0, 0], ["O", "8f", 0, 0.196, 0.1254], ["O", "8g", 0.2022, 0.4951, 0.25], ["F", "8f", 0, 0.2033, 0.6253]]}}, "notes_on_the_results": {"notes": ["Through their 4 O and 2 F, V1 and V2 each share edges with 2 V, and corners with 8 V (V–O/F–V 129 to 133°). Through its 5 O and 1 F, V3 shares edges with 2 V, and corners with 8 V (V–O/F–V 129 to 133°).", "Another structure of this formula, one from the Materials Project in space group Imma, lies 4 meV per atom below the crystal, which counts as a tie, and has nearly the same volume.", "Occupations of the d shells' natural orbitals, out of 1 for each spin, with U = 1 eV on V: V1, majority 0.98, 0.90, 0.29, 0.20, 0.17 and minority 0.24, 0.17, 0.11, 0.08, 0.05; V2, majority 0.97, 0.91, 0.29, 0.20, 0.18 and minority 0.23, 0.18, 0.11, 0.08, 0.06; V3, majority 0.96, 0.34, 0.33, 0.30 × 2 and minority 0.27, 0.25, 0.17, 0.16, 0.08.", "The electrons with a U may settle in several states, and this is the lowest that a search found in this cell.", "The band gap is indirect, from the zone-boundary point k = (0, 1, 0) to a point near k = (0.38, 0, 0). Both edges of the gap belong to the majority spin. The least direct gap within one spin lies at a point near k = (0.39, 0, 0). Here k is in the reciprocal axes of the conventional cell."]}, "run_times": {"relaxation_and_ground_state": ["The learned potential PET-OMat, first guess at the structure, which DFT may not use (24 atoms): 9 s on 4 vCPUs (AMD EPYC).", "r²SCAN+U single point, 4 runs (24 atoms, spin-polarised): from 7 s (18 k-points, light settings) to 25 s (32 k-points) on 4 vCPUs, summing to 67 s.", "r²SCAN+U single point (24 atoms, 144 k-points, spin-polarised): 43 s on 16 vCPUs (Intel Xeon).", "r²SCAN+U search for the lowest filling of the orbitals, 2 runs (24 atoms, 16 k-points, spin-polarised, light settings): 16 to 55 s each on 4 vCPUs (AMD EPYC).", "r²SCAN+U relaxation (24 atoms, 100 k-points, spin-polarised, 7 steps): 76 s on 4 vCPUs (Intel Xeon 6975P-C).", "r²SCAN+U single point (24 atoms, 100 k-points, light settings): 14 s on 4 vCPUs (AMD EPYC).", "r²SCAN+U single point, 22 runs (spin-polarised): from 11 s (24 atoms, 100 k-points, light settings) to 40 s (96 atoms, 24 k-points, light settings) on 16 vCPUs, summing to 7.7 min.", "r²SCAN+U relaxation, 4 runs (spin-polarised): from 37 s (24 atoms, 100 k-points, 7 steps) to 56 s (48 atoms, 48 k-points, 8 steps) on 16 vCPUs (AMD EPYC), summing to 3.1 min.", "r²SCAN+U single point with band energies (24 atoms, 144 k-points, bands at 123 k-points, spin-polarised): 4 s on one H100 GPU.", "r²SCAN+U single point with band energies, 2 runs (24 atoms, 144 k-points, spin-polarised): 21 s (bands at 13 k-points) and 53 s (bands at 20 k-points) on 4 vCPUs.", "Together these used 3.4 vCPU-hours and 4 s of an H100."]}}